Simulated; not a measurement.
{"formula": "La2GeBrCl", "space_group": "P3m1", "property": "refractive index and optical absorption", "method": {"name": "r²SCAN+rVV10 by independent particles, moved to HSE06's gap, without excitons, local fields, phonons or spin–orbit coupling", "program": "dft", "known_error": "In our tests on 54 crystals with direct gaps over 1.2 eV, it missed the refractive index measured below the gap by 3% on average, while Abbe numbers were about a quarter too high, and absorption near the edge was often only half the measured."}, "notes": ["Local fields would lower the index and the absorption most for light polarised perpendicular to its layers. In our tests on four layered semiconductors, that index less the one within the layers was 0.2 to 0.6 too high, so a large birefringence may be half the real one, and a small one many times too small or of the wrong sign. r²SCAN+rVV10 misplaces the f levels of La, so the transitions from or to them are unreliable."], "caution": "The crystal's structure or ground state is in some doubt; see the notes after the results.", "values": {"refractive_index_at_long_wavelengths": 3.23, "electronic_permittivity": 10.4, "refractive_index_at_589_nm": 2.89, "refractive_index_at_589_nm_by_polarisation": {"across c": 2.51, "along c": 3.58}, "birefringence_at_long_wavelengths": 0.649, "birefringence_at_589_nm": 1.066, "abbe_number": null, "onset_of_direct_absorption_at_1_per_μm_eV": 0.88, "onset_above_band_gap_eV": 0.17, "onset_of_direct_absorption_at_10_per_μm_eV": 1.03, "direct_absorption_at_589_nm_per_μm": 24, "efficiency_of_an_ideal_solar_cell_0.5_μm_thick_by_direct_absorption_percent": 20.9}, "structure": {"cell": {"a": 4.417, "c": 9.284}, "sites": [["La", "1a", 0, 0, 0], ["La", "1b", "1/3", "2/3", 0.3671], ["Ge", "1c", "2/3", "1/3", 0.1863], ["Br", "1a", 0, 0, 0.5585], ["Cl", "1b", "1/3", "2/3", 0.8436]], "relaxed_in": "r²SCAN+rVV10", "starting_structure": "a calculated one from the Open Quantum Materials Database"}, "ground_state": {"method": "r²SCAN+rVV10", "program": "dft", "energy_above_hull_meV_per_atom": 3, "magnetic_order": "none"}, "notes_on_the_results": {"notes": ["Every transition is moved up by 0.20 eV, which makes the least direct gap 0.88 eV, as in HSE06. The band gap in HSE06 is 0.72 eV, and without phonons nothing is absorbed between the two.", "The transition across r²SCAN+rVV10's least direct gap, at M, is weak: its Kane energy 2|p|²/m is 0.97 eV, as a mean over polarisations (1.5 across c and 0.00 along c). No transition at that point up to 3.0 eV higher has a mean Kane energy of 1 eV.", "Some polarisation reaches 1 per μm at 0.88 eV, and at 1.21 eV all of them do, a spread of 0.32 eV. By axis, it is first reached at 0.88 eV across c and 1.21 eV along c.", "Up to 8 eV, the mean ε₂, smoothed by 0.1 eV, has peaks of 9.8 at 1.2 eV, 6.0 at 3.0 eV, 8.0 at 4.9 eV and 8.0 at 6.6 eV.", "Light of 589 nm lies above the direct gap, so the index there is the real part of a complex one, which we haven't tested and which can change fast with the wavelength. The mean index doesn't rise from 656 nm to 486, where it is 2.74 and 2.31, so it has no Abbe number.", "Sunlight (AM1.5G) offers 59.8 mA/cm² above the band gap of 0.72 eV, of which a film 500 nm thick on a mirror, with no reflection at its front, absorbs 52.1 by direct transitions. With only the radiative loss of a perfect absorber with that gap, a film's efficiency would be 20.9%.", "The onsets share the error of HSE06's gap. In our tests on 27 semiconductors to which it gave under 1 eV, HSE06 missed the measured gap by 0.2 eV on average.", "The remaining notes are on the crystal's structure and ground state.", "At its size, the gap in r²SCAN+rVV10 is typically 20 to 40% too narrow, by our tests, and can be under half the real one."]}, "run_times": {"this_property": ["HSE06 single point with band energies (5 atoms, 108 k-points, bands at 5 k-points): 20 s on 16 vCPUs (AMD EPYC).", "r²SCAN+rVV10 single point with independent-particle optics (5 atoms, 243 k-points, 77 bands, k·p interpolation between the k-points): 45 s on 4 vCPUs (Intel Xeon).", "r²SCAN+rVV10 single point with independent-particle optics (5 atoms, 243 k-points, 1 k-point for the optics, 33 empty bands): 28 s on 4 vCPUs (Intel Xeon).", "Together these used 10 vCPU-minutes."]}}